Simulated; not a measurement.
{"series": "The residual resistivity of CuAl2 (θ phase) with Ru on sites of Cu", "what_changes": "their number", "about": "These values are gathered from the members' own records, and the series may have further members that aren't given here. A pair of members is compared in the methods that have both. The methods disagree on it if two put it in opposite orders, each by more than any stated margin, and it's otherwise too close to tell if one is within that margin. Signs are counted likewise. A percentage is null where the mean size is within the margin. Agreement between methods doesn't show that they're right.", "quantities": [{"quantity": "the residual resistivity, in µΩ·cm", "methods_and_checks": ["The Kubo–Greenwood formula on plane-wave DFT in VASP, with our own extrapolation from an added scattering rate η to none, in three random supercells of about 200 sites, with their atoms at rest after relaxations by a learned potential and then PBEsol. The cells' scatter leaves a value unsure by several per cent or more, in all the methods alike, so close members' order is unsure. We didn't calculate whether a crystal would hold so much disorder. We compared about 680 of our results with about 3 defects for each 100 sites, in PBEsol, with the dilute limit by another method and program, which they needn't match exactly. In hosts with ample carriers, about 530 defects with no spin gave a median of 0.99 times that limit, with four fifths between 0.78 and 1.22 times, and all between 0.3 and 2.5. Another 70 weak scatterers, whose limit is under 5 µΩ·cm, gave 0.8 to 2.3 times, and 34 that were run with spin 0.2 to 1.9. In semimetals and other hosts with few carriers, 46 gave 0.1 to 3.3 times. That leaves out the cases that we call unresolved and ten whose guests lay in another place, and no larger amount was compared. The functionals share these errors, so their spread is no bound on them. This method narrowly passed its lab check on crystals. r²SCAN (or PBEsol, for three with moments) was off by a factor of 1.32 on average, where our limit for passing is 1.35, against the measured residual resistivities of 21 crystals with 2 to 26% of vacancies or solutes. It gave 0.6 to 1.3 times the measured value, but 3.5 times for one nitride whose perfect crystal is unstable. It put in the right order all ten pairs that differ only in amount, and whose measured values differ by over 20%. None had interstitials or exchanged atoms, and none was of NiAl, TiN, Ru, Mo, Rh or Ir."], "members": [{"member": "2.9 for each 100 of all its sites, which is 9% of its Cu sites", "r²SCAN": 19.8, "PBEsol": 18.5, "LDA": 18.2}, {"member": "6.2 for each 100 of all its sites, which is 19% of its Cu sites", "r²SCAN": 35.4, "PBEsol": 33.4, "LDA": 32.9}, {"member": "11.9 for each 100 of all its sites, which is 36% of its Cu sites", "r²SCAN": 58.2, "PBEsol": 55.3, "LDA": 54.6}], "agreement": {"margin": 2.0, "all methods": {"on_each_member's_sign": {"agree": 3, "disagree": 0}, "on_each_pair's_order": {"agree": 3, "disagree": 0}}, "PBEsol against r²SCAN": {"on_each_member's_sign": {"agree": 3, "disagree": 0}, "on_each_pair's_order": {"agree": 3, "disagree": 0}, "mean_difference": -2.07, "mean_absolute_difference_as_percent_of_the_mean_size": 5.5, "mean_absolute_difference_in_changes_between_members_as_percent_of_their_mean_size": 4.2}, "LDA against r²SCAN": {"on_each_member's_sign": {"agree": 3, "disagree": 0}, "on_each_pair's_order": {"agree": 3, "disagree": 0}, "mean_difference": -2.57, "mean_absolute_difference_as_percent_of_the_mean_size": 6.8, "mean_absolute_difference_in_changes_between_members_as_percent_of_their_mean_size": 5.2}}}]}